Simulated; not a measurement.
{"series": "added O (1/4 for each (1×1) cell), on H-ended (100) faces of the class: group IV", "what_changes": "the material, and with it the slab's cell and thickness", "about": "These values are gathered from the members' own records, and the series may have further members that aren't given here. A pair of members is compared in the methods that have both. The methods disagree on it if two put it in opposite orders, each by more than any stated margin, and it's otherwise too close to tell if one is within that margin. Signs are counted likewise. A percentage is null where the mean size is within the margin. Agreement between methods doesn't show that they're right.", "quantities": [{"quantity": "the mean energy of 1/2 O₂(g) → O(surface), in eV", "methods_and_checks": ["r²SCAN+rVV10, on the lowest structures that a search on learned potentials and DFT's relaxations found. A mean or a change counts from the starting surface. RPBE, rev-vdW-DF2 and HSE06 are single points on the r²SCAN+rVV10 structures and lattice, and of those only rev-vdW-DF2 has dispersion. The cell keeps the untreated lattice, so a modified layer can be strained. Energies have no zero-point, thermal or spin–orbit terms, and none is a barrier. Against measurements, r²SCAN+rVV10 overbound atoms on metals by a mean 12% of their bonds (28% for halogens), where RPBE erred by 5%, and its shifts of levels were off by 38%. Both missed our marks. No binding energy was checked on a semiconductor."], "members": [{"member": "Ge(100)-(2×1), with one H on each dimer atom, at 1.6 per nm²", "note": "Back bonds broken in the cell: 1. Added atoms that lie beneath a neighbour: 0.", "r²SCAN+rVV10": -2.62, "RPBE": -2.24, "rev-vdW-DF2": -2.53, "HSE06": -2.49}, {"member": "Si₀.₅Ge₀.₅(100)-(2×1), with one H on each dimer atom, at 1.6 per nm²", "note": "Back bonds broken in the cell: 2. Added atoms that lie beneath a neighbour: 0.", "r²SCAN+rVV10": -3.68, "RPBE": -3.03, "rev-vdW-DF2": -3.5, "HSE06": -3.49}], "agreement": {"margin": 0.03, "all methods": {"on_each_member's_sign": {"agree": 2, "disagree": 0}, "on_each_pair's_order": {"agree": 1, "disagree": 0}}, "RPBE against r²SCAN+rVV10": {"on_each_member's_sign": {"agree": 2, "disagree": 0}, "on_each_pair's_order": {"agree": 1, "disagree": 0}, "mean_difference": 0.515, "mean_absolute_difference_as_percent_of_the_mean_size": 16.3, "mean_absolute_difference_in_changes_between_members_as_percent_of_their_mean_size": 25.5}, "rev-vdW-DF2 against r²SCAN+rVV10": {"on_each_member's_sign": {"agree": 2, "disagree": 0}, "on_each_pair's_order": {"agree": 1, "disagree": 0}, "mean_difference": 0.135, "mean_absolute_difference_as_percent_of_the_mean_size": 4.3, "mean_absolute_difference_in_changes_between_members_as_percent_of_their_mean_size": 8.5}, "HSE06 against r²SCAN+rVV10": {"on_each_member's_sign": {"agree": 2, "disagree": 0}, "on_each_pair's_order": {"agree": 1, "disagree": 0}, "mean_difference": 0.16, "mean_absolute_difference_as_percent_of_the_mean_size": 5.1, "mean_absolute_difference_in_changes_between_members_as_percent_of_their_mean_size": 5.7}}}, {"quantity": "the rise of the vacuum level over the slab's inside, in eV", "methods_and_checks": ["r²SCAN+rVV10, on the lowest structures that a search on learned potentials and DFT's relaxations found. A mean or a change counts from the starting surface. RPBE, rev-vdW-DF2 and HSE06 are single points on the r²SCAN+rVV10 structures and lattice, and of those only rev-vdW-DF2 has dispersion. The cell keeps the untreated lattice, so a modified layer can be strained. Energies have no zero-point, thermal or spin–orbit terms, and none is a barrier. Against measurements, r²SCAN+rVV10 overbound atoms on metals by a mean 12% of their bonds (28% for halogens), where RPBE erred by 5%, and its shifts of levels were off by 38%. Both missed our marks. No binding energy was checked on a semiconductor. A rebuilt layer's shift of levels depends on the structure that its search ended in, which all the methods share. In 76 such layers a second search moved it by a mean 22% (0.24 eV) in r²SCAN+rVV10, and by up to 2 eV, with a change of sign. It moved 78 plain overlayers' shifts by a mean 4%, and seven of those by 0.05 to 0.5 eV."], "members": [{"member": "Ge(100)-(2×1), with one H on each dimer atom, at 1.6 per nm²", "r²SCAN+rVV10": 0.06, "RPBE": 0.05, "rev-vdW-DF2": 0.06, "HSE06": 0.08}, {"member": "Si₀.₅Ge₀.₅(100)-(2×1), with one H on each dimer atom, at 1.6 per nm²", "r²SCAN+rVV10": 0.05, "RPBE": 0.05, "rev-vdW-DF2": 0.05, "HSE06": 0.07}], "agreement": {"margin": 0.03, "all methods": {"on_each_member's_sign": {"agree": 2, "disagree": 0}, "on_each_pair's_order": {"agree": 0, "disagree": 0, "too_close_to_tell": 1}}, "RPBE against r²SCAN+rVV10": {"on_each_member's_sign": {"agree": 2, "disagree": 0}, "on_each_pair's_order": {"agree": 0, "disagree": 0, "too_close_to_tell": 1}, "mean_difference": -0.005, "mean_absolute_difference_as_percent_of_the_mean_size": 9.1, "mean_absolute_difference_in_changes_between_members_as_percent_of_their_mean_size": null}, "rev-vdW-DF2 against r²SCAN+rVV10": {"on_each_member's_sign": {"agree": 2, "disagree": 0}, "on_each_pair's_order": {"agree": 0, "disagree": 0, "too_close_to_tell": 1}, "mean_difference": 0.0, "mean_absolute_difference_as_percent_of_the_mean_size": 0.0, "mean_absolute_difference_in_changes_between_members_as_percent_of_their_mean_size": null}, "HSE06 against r²SCAN+rVV10": {"on_each_member's_sign": {"agree": 2, "disagree": 0}, "on_each_pair's_order": {"agree": 0, "disagree": 0, "too_close_to_tell": 1}, "mean_difference": 0.02, "mean_absolute_difference_as_percent_of_the_mean_size": 36.4, "mean_absolute_difference_in_changes_between_members_as_percent_of_their_mean_size": null}}}]}